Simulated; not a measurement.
{"formula": "YNiGe3", "space_group": "Cmmm", "property": "relaxed structure and ground state", "method": {"name": "r²SCAN", "program": "dft", "in_general": "The crystal is relaxed with density functional theory in a plane-wave PAW code, using r²SCAN, a meta-GGA functional, with spin. DFT starts from a learned potential's guess (PET-MAD or PET-OMat) where that lies near the starting structure, and from the starting structure too where the guess goes far. A few collinear magnetic orders are tried wherever a moment survives, and the relaxation keeps the starting symmetry unless such an order lowers it. All this is at 0 K, for perfectly ordered crystals, without zero-point energy, spin–orbit coupling, a Hubbard U or long-range dispersion forces."}, "values": {"volume_Å3_per_atom": 17.86, "density_g_per_cm3": 6.8, "formation_energy_eV_per_atom": -0.607, "cohesive_energy_eV_per_atom": 4.69, "band_gap_eV": 0.0, "magnetic_order": "none"}, "structure": {"cell": {"a": 4.073, "b": 21.48, "c": 4.082}, "sites": [["Y", "4i", 0, 0.1685, 0], ["Ni", "4j", 0, 0.39, 0.5], ["Ge", "4i", 0, 0.4428, 0], ["Ge", "4j", 0, 0.0574, 0.5], ["Ge", "4j", 0, 0.2837, 0.5]], "relaxed_in": "r²SCAN", "starting_structure": "a calculated one from the Materials Project", "before_relaxation": {"space_group": "Cmmm", "cell": {"a": 4.066, "b": 21.508, "c": 4.088}, "sites": [["Y", "4i", 0, 0.1687, 0], ["Ni", "4j", 0, 0.39, 0.5], ["Ge", "4i", 0, 0.4427, 0], ["Ge", "4j", 0, 0.0573, 0.5], ["Ge", "4j", 0, 0.2839, 0.5]]}}, "notes_on_the_results": {"notes": ["Relaxed YNiGe₃: space group Cmmm, 10 atoms in the primitive cell, 17.86 Å³ per atom, 6.80 g/cm³", "Neighbours: Y has 10 Ge (4 at 3.06, 4 at 3.14 and 2 at 3.21 Å) and 4 Ni at 3.15 Å. Ni has 5 Ge (1 at 2.28, 2 at 2.33 and 2 at 2.34 Å) and 4 Y at 3.15 Å. Ge1 has 2 Ni at 2.34 Å, 1 Ge at 2.46 Å and 2 Y at 3.14 Å [4 more Ge at 2.88 Å]. Ge2 has 2 Ni at 2.33 Å, 1 Ge at 2.47 Å and 2 Y at 3.14 Å [4 more Ge at 2.88 Å]. Ge3 has 1 Ni at 2.28 Å, 2 Ge at 2.50 Å and 6 Y (4 at 3.06 and 2 at 3.21 Å).", "Formation energy: −0.607 eV per atom, from hcp Y (space group P6_3/mmc, ferromagnetic in r²SCAN, unlike the real metal; the moments lower it by about 40 meV per atom), ferromagnetic fcc Ni (space group Fm-3m) and Ge (space group Fd-3m).", "Magnetism: no moments. No lower state came from starting with parallel or opposed spins.", "Band gap (r²SCAN): none, so it is a metal. The density of states at the Fermi level, averaged over about 0.1 eV, is 0.25 per eV per atom."]}, "run_times": {"this_calculation": ["r²SCAN single point, 10 runs (10 atoms): from 8 s (243 k-points, light settings) to 27 s (243 k-points, spin-polarised, light settings) on 4 vCPUs (AMD EPYC), summing to 2.7 min.", "r²SCAN single point, 4 runs (20 atoms, spin-polarised, light settings): from 14 s (135 k-points) to 20 s (144 k-points) on 16 vCPUs (AMD EPYC), summing to 66 s.", "r²SCAN relaxation (10 atoms, 243 k-points, 5 steps): 10 s on 16 vCPUs (AMD EPYC).", "r²SCAN single point with band energies (10 atoms, 240 k-points, bands at 254 k-points): 14 s on 16 vCPUs (AMD EPYC).", "Together these used 35 vCPU-minutes."]}}